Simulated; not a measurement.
{"formula": "Mo2RhIr5", "space_group": "Amm2", "property": "relaxed structure and formation energy", "method": {"name": "r²SCAN", "program": "dft", "known_error": "On alloys and other crystals with few anions or none in our tests, it missed measured formation enthalpies by 0.05 eV per atom and volumes by 1.5% on average. Its competing phases and elements may have used any of our builds. Put on one zero, their energies agreed within 0.13 meV per atom in nine of ten, but about one magnetic run in fifty ended in another state."}, "notes": ["A learned potential took the relaxation's first steps, and DFT finished it. No distortion of lower symmetry was looked for, except any that an order of spins or orbitals brings, so the crystal may be unstable against one.", "The values with spin–orbit coupling rest on a further run, with no atom moved. All the others leave it out.", "The hull is built from a list of measured and predicted phases of these elements, in the same method. Most of those were relaxed by a learned potential and then loosely by DFT, which in a few left the potential's cell as it was.", "In our tests the cohesive energies of 22 transition metals missed by 0.4 eV per atom on average, and a compound carries its elements' errors in proportion.", "The states at the Fermi level are averaged over about 0.1 eV.", "A label such as Mo1 counts that element's sites, in the structure's order.", "The formation energy is relative to bcc Mo, fcc Rh and fcc Ir.", "Our list of phases has no other structure of this formula, so none was compared."], "values": {"formation_energy_eV_per_atom": -0.349, "energy_above_hull_meV_per_atom": 0, "cohesive_energy_eV_per_atom": 6.89, "band_gap_eV": 0.0, "states_at_fermi_level_per_eV_per_atom": 0.58, "unenhanced_sommerfeld_coefficient_mJ_per_K2_per_mol_of_atoms": 1.37, "density_g_per_cm3": 18.21, "volume_Å3_per_atom": 14.32, "magnetic_order": "none", "formation_energy_with_spin_orbit_eV_per_atom": -0.345, "band_gap_with_spin_orbit_eV": 0.0, "states_at_fermi_level_with_spin_orbit_per_eV_per_atom": 0.58, "dimensions_of_bonding": 3, "is_polar": true, "nearest_neighbours_Å": {"Ir–Ir": 2.7, "Mo–Ir": 2.7, "Mo–Rh": 2.7, "Rh–Ir": 2.7}, "neighbours": {"Mo1": "10 Ir at 2.70 to 2.75 Å and 2 Rh at 2.75 Å [anticuboctahedron]", "Mo2": "2 Rh at 2.70 Å and 10 Ir (4 at 2.71, 2 at 2.74 and 4 at 2.75 Å) [anticuboctahedron]", "Rh": "8 Ir (4 at 2.70 and 4 at 2.75 Å) and 4 Mo (2 at 2.70 and 2 at 2.75 Å) [anticuboctahedron]", "Ir1": "8 Ir (4 at 2.70, 2 at 2.74 and 2 at 2.75 Å) and 4 Mo (2 at 2.71 and 2 at 2.75 Å) [anticuboctahedron]", "Ir2": "6 Ir at 2.70 to 2.76 Å, 4 Mo (2 at 2.71, 1 at 2.74 and 1 at 2.75 Å) and 2 Rh at 2.75 Å [anticuboctahedron]", "Ir3": "2 Rh at 2.70 Å, 4 Mo (2 at 2.70, 1 at 2.74 and 1 at 2.75 Å) and 6 Ir at 2.71 to 2.76 Å [anticuboctahedron]"}, "shortest_distances_of_other_pairs_Å": {"Mo–Mo": 3.85}, "lowest_mixture_of_other_formulas": [{"formula": "MoIr3", "space_group": "P6_3/mmc", "share_of_atoms": 0.5, "formation_energy_eV_per_atom": -0.36, "structure_is_from": "the Materials Project"}, {"formula": "MoRhIr2", "space_group": "Ama2", "share_of_atoms": 0.5, "formation_energy_eV_per_atom": -0.337, "structure_is_from": "OQMD"}], "energy_above_that_mixture_meV_per_atom": 0}, "structure": {"cell": {"a": 4.381, "b": 5.498, "c": 9.511}, "sites": [["Mo", "2a", 0, 0, 0], ["Mo", "2b", 0.5, 0, 0.3325], ["Rh", "2a", 0, 0, 0.4989], ["Ir", "2b", 0.5, 0, 0.8315], ["Ir", "4d", 0, 0.2488, 0.7493], ["Ir", "4e", 0.5, 0.2487, 0.5819]], "relaxed_in": "r²SCAN", "before_relaxation": {"source": "a calculated one from the Open Quantum Materials Database", "space_group": "Amm2", "cell": {"a": 4.41, "b": 5.537, "c": 9.58}, "sites": [["Mo", "2a", 0, 0, 0], ["Mo", "2b", 0.5, 0, 0.3329], ["Rh", "2a", 0, 0, 0.4992], ["Ir", "2b", 0.5, 0, 0.8318], ["Ir", "4d", 0, 0.2492, 0.7496], ["Ir", "4e", 0.5, 0.2489, 0.5824]]}}, "notes_on_the_results": {"notes": ["The relaxed crystal is itself among the listed phases, one from OQMD.", "No lower state came from starting with parallel or opposed spins."]}, "run_times": {"relaxation_and_ground_state": ["The learned potential PET-MAD, first guess at the structure, which DFT may not use (8 atoms): 10 s on 4 vCPUs (Intel Xeon).", "r²SCAN single point, 9 runs (8 atoms): from 12 s (288 k-points, light settings) to 25 s (288 k-points, spin-polarised, light settings) on 4 vCPUs (AMD EPYC), summing to 2.6 min.", "r²SCAN single point, 5 runs (16 atoms, spin-polarised, light settings): from 16 s (144 k-points) to 25 s (168 k-points) on 16 vCPUs (AMD EPYC), summing to 1.7 min.", "r²SCAN relaxation (8 atoms, 336 k-points, 5 steps): 10 s on 16 vCPUs (AMD EPYC).", "r²SCAN single point with band energies (8 atoms, 360 k-points, bands at 317 k-points): 15 s on 16 vCPUs (AMD EPYC).", "r²SCAN single point with density of states (8 atoms, 189 k-points, 1,512-point k-mesh for the density of states): 11 s on 16 vCPUs (AMD EPYC).", "r²SCAN+SOC single point with density of states (8 atoms, 189 k-points, 1,512-point k-mesh for the density of states): 31 s on 16 vCPUs (AMD EPYC).", "Together these used 57 vCPU-minutes."]}}